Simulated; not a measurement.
{"formula": "EuSe", "space_group": "Fm-3m", "property": "the elastic constants, and the bulk, shear and Young's moduli, in a hybrid", "method": {"name": "small strains in a hybrid, starting from the crystal as relaxed in r²SCAN0", "program": "dft", "run_in": "r²SCAN0", "as_run": ["The DFT code strained the relaxed crystal in r²SCAN0. Its stresses aren't corrected for its coarse k-mesh, since r²SCAN may not hold this insulator's state."], "in_general": "The crystal is strained slightly along each independent direction, in the hybrid that relaxed it and its own magnetic order. Each cell's atoms are relaxed on a coarse k-mesh, and r²SCAN's change of stress on a fine one corrects for that, except in a magnetic or correlated insulator, or where a strain nearly closes r²SCAN's gap. The moduli are Hill's means at 0 K. The DFT code relaxes the crystal and each strained cell's atoms, and gives the stresses. Our own scripts combine them and fit the constants."}, "caution": "Some of these results are doubtful; see the notes after them.", "structure": {"cell": {"a": 6.216}, "sites": [["Eu", "4a", 0, 0, 0], ["Se", "4b", 0.5, 0.5, 0.5]], "relaxed_in": "r²SCAN0", "starting_structure": "a measured one from the Crystallography Open Database"}, "values": {"bulk_modulus_in_GPa": 46, "shear_modulus_in_GPa": 32, "Young's_modulus_in_GPa": 78}, "notes_on_the_results": {"notes": ["The DFT code strained the relaxed crystal in r²SCAN0. Its stresses aren't corrected for its coarse k-mesh, since r²SCAN may not hold this insulator's state.", "Elastic constants in GPa (atoms relaxed under strains of about 1%, averaged over magnetic domains): C₁₁ = 112, C₁₂ = 13.5, C₄₄ = 24.0.", "A polycrystal, by Hill's mean: bulk modulus 46.5 GPa, shear modulus 32.2 GPa, Young's modulus 78.5 GPa, Poisson's ratio 0.22."]}, "run_times": {"this_calculation": ["r²SCAN0 relaxation in a fixed cell for the elastic constants, 5 runs (4 atoms, 196 k-points, spin-polarised, 1 step): 1.9 to 9.9 min each on 16 vCPUs (AMD EPYC), summing to 31 min."]}}